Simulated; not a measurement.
{"material": "amorphous SiO₂/largely crystalline HfO₂ with an oxide layer of 50% Ce and 50% Gd, at 10.9×10¹⁴ cations/cm²", "family": "thinner and thicker dipole layers between amorphous silica and largely crystalline hafnia", "design": {"dopant": "Ce", "codopant": "Gd", "share": 50, "cations": 12}, "added_cations_1e14_per_cm2": {"Ce": 5.44, "Gd": 5.44}, "method": "Learned potentials made this structure. NEP89 quenched the two films, and PET-MAD relaxed them, and then, with every mass set to 25 u, melted the middle of the stack at 5000 K, held it at 3200 K for 4.5 ps, cooled it to 1400 K in 9 ps and then to 100 K, and relaxed it. r²SCAN in VASP at 420 eV (PAW, Γ point, dipole correction) then relaxed it for up to 12 steps, towards 0.12 eV/Å. Atoms tagged 0 stayed where the potentials put them, and those tagged 2 moved as one body. A threshold shift is the vacuum step of a blank, which is the same stack with a layer of HfO₂, less this stack's. The learned potential is poor for open 4f shells, so it melted Y in place of Gd, and only the DFT relaxation tells the two apart. There Gd is trivalent, with its 4f electrons held in the core, so their levels are left out of the gap. Our DFT code has no PAW file of Eu, Gd or Yb with 4f in the core, so VASP calculated these cells. The undoped ones are our DFT code's. The blank's layer has as many cations as this one. What HSE06 adds to the blank is taken from a blank with eight. No cell was tested for whether bonds still join the silica to the hafnia.", "check_against_measurements": "At this dose the method failed its check. With La, Al and Y, mean shifts from the blank were 0.37 V off, where predicting no shift gives 0.29, though the three came out in the measured order. From the stack with no layer, which wasn't the check's zero, they were 0.20 V off. The measured values were interpolated or scaled from other doses, and the other elements and quantities are unchecked at this one. No measured shift was compared for Ce. Measured with Gd alone, in other stacks: about −0.35 V from a cap of unknown dose, though +0.11 V without the gate's silicon overlayer (Caraveo-Frescas et al., Applied Physics Letters, 2012).", "limits": "There is no silicon channel, gate metal or fixed charge, and the layer was put at the interface by hand. The potentials have no explicit long-range electrostatics. PET-MAD's energies favour large dipoles more than r²SCAN's do, so it probably exaggerates differences between layers. The slab's free faces can set its gap. The melt's height is fixed by an assumed volume for each oxide, which the added thickness mostly repeats.", "note": "This is one small glass. Its step scatters from glass to glass by 0.6 to 1.2 V, depending on the layer, so only the mean of many is a prediction. A state's shares are of its weight inside VASP's PAW spheres, and another division would give other shares.", "zero_of_the_shifts": "The blank only adds HfO₂ to HfO₂, which should shift nothing, yet its vacuum step lies 0.41 ± 0.05 V from that of the stack with no layer, for an unknown cause. So the zero of these shifts is unsure by about that much, and those from the blank were mostly more negative than the measured ones.", "threshold_shift_of_all_cells_V": {"mean": -0.702, "standard_error": 0.07, "cells": 125, "mean_from_the_stack_with_no_layer": -0.285}, "r2SCAN": {"vacuum_step_hafnia_less_silica_eV": -0.135, "slab_gap_eV": 1.145, "highest_filled_state_shares": {"O": 0.95, "Si": 0.0, "Hf": 0.05, "Ce": 0.0, "Gd": 0.0}, "lowest_empty_state_shares": {"O": 0.01, "Si": 0.0, "Hf": 0.0, "Ce": 0.99, "Gd": 0.0}, "threshold_shift_V": -1.755, "largest_force_left_eV_per_angstrom": 0.243, "dopants": {"Ce": {"effective_coordination_number": 4.97, "oxygen_bond_angstrom": 2.222, "share_of_its_oxygens_on_Si": 0.38, "share_of_its_oxygens_on_Hf": 0.42}, "Gd": {"effective_coordination_number": 5.66, "oxygen_bond_angstrom": 2.298, "share_of_its_oxygens_on_Si": 0.46, "share_of_its_oxygens_on_Hf": 0.36}}, "Si_O_Si_bridges": 39, "oxygens_on_one_Si": 18, "O_O_bonds": 0}, "structure_from_the_learned_potentials": {"cell_angstrom": [10.5, 10.5, 30.0], "elements": "O Si O O O O O O Si Si O O O Si O O O Si O O Si O O O Si Si O Si Si Si Si O O O O O O Si Si O Si O Si O O O O O Si Si O O O Si O O O Si O O Si O Si O O Si Si O O O O O Hf O O O Hf O O O O O O O O O Hf O Hf O O O O O O O Hf O O O O O Hf O Hf O O O Hf O Hf Hf Hf O O O Hf O Hf Hf O O O Hf Hf O Hf O Hf O O Hf O O O Hf O Hf Hf Hf O Hf O O Ce O Gd O O O Gd Ce O O Gd O O O Ce O O O O O O Ce O O O O O O Ce Ce Gd Gd Gd", "tags": "110000110001111101010001101100011000100010010101110001001001010101101000212111222211222212122122111221111212222212121111211221222122111112122111111111111111111111111111111111111", "positions_angstrom": [[3.012, 2.19, 11.118], [6.588, 2.801, 11.776], [7.84, 9.416, 5.506], [8.157, 5.403, 7.296], [1.144, 0.239, 5.753], [3.814, 4.537, 5.494], [5.955, 9.187, 10.517], [6.91, 0.81, 9.417], [5.002, 1.686, 6.029], [2.759, 5.348, 6.456], [5.724, 2.92, 5.283], [5.622, 2.729, 10.358], [4.269, 0.292, 9.325], [3.247, 0.689, 10.555], [3.806, 10.255, 11.777], [9.894, 3.374, 16.009], [7.448, 3.324, 8.804], [3.188, 2.844, 15.352], [1.737, 1.59, 7.875], [4.314, 7.695, 11.951], [8.158, 5.497, 5.668], [0.932, 2.723, 5.555], [3.029, 6.828, 5.875], [9.389, 4.735, 9.733], [0.335, 8.349, 11.441], [9.995, 9.21, 8.559], [9.903, 8.637, 10.084], [9.6, 3.585, 10.903], [6.322, 9.556, 6.072], [4.019, 7.942, 6.49], [8.679, 4.283, 8.346], [5.05, 5.49, 9.863], [10.106, 7.343, 12.471], [1.177, 5.092, 6.355], [6.14, 9.698, 7.69], [0.122, 8.522, 5.51], [2.303, 7.811, 13.691], [4.744, 5.787, 8.352], [5.435, 4.437, 5.737], [9.903, 0.354, 8.608], [5.018, 9.134, 11.92], [5.652, 0.36, 5.412], [0.051, 3.935, 6.133], [5.995, 9.372, 13.18], [9.838, 3.474, 7.528], [6.67, 9.882, 16.25], [8.956, 8.503, 7.546], [1.683, 0.362, 10.1], [0.694, 1.254, 9.126], [6.296, 2.244, 8.928], [4.578, 7.365, 7.927], [5.369, 8.294, 5.659], [9.338, 4.465, 5.179], [8.282, 3.204, 16.314], [8.583, 6.984, 5.268], [2.973, 9.179, 6.4], [0.026, 2.39, 10.125], [1.333, 9.26, 6.357], [5.412, 1.902, 7.574], [10.462, 3.946, 12.207], [9.041, 8.372, 5.924], [6.612, 1.358, 12.483], [1.845, 1.586, 6.256], [0.365, 9.763, 12.279], [5.596, 4.886, 7.3], [2.783, 7.222, 12.254], [5.776, 10.138, 9.204], [3.397, 1.702, 5.846], [1.816, 7.82, 11.057], [3.217, 5.222, 8.039], [0.969, 8.95, 7.914], [6.674, 5.241, 5.039], [6.488, 7.607, 24.535], [1.331, 2.336, 20.998], [10.444, 5.868, 24.908], [1.317, 5.909, 20.781], [0.091, 7.689, 17.456], [1.455, 3.974, 19.058], [2.386, 9.365, 24.956], [5.191, 9.356, 24.905], [2.704, 4.109, 23.132], [10.485, 4.12, 22.945], [4.055, 9.389, 21.311], [9.357, 0.661, 19.246], [2.386, 5.859, 24.949], [7.96, 0.61, 23.144], [6.486, 0.608, 24.532], [7.632, 9.361, 24.961], [0.111, 4.154, 20.777], [10.491, 0.611, 22.948], [1.327, 7.924, 19.08], [10.436, 2.372, 24.899], [2.71, 0.61, 23.14], [8.524, 9.598, 14.078], [5.241, 7.601, 22.946], [7.963, 7.614, 23.151], [2.738, 9.395, 19.691], [7.796, 5.919, 14.151], [4.049, 2.33, 21.234], [5.234, 4.106, 22.939], [2.38, 2.364, 24.95], [1.616, 8.275, 16.246], [5.45, 0.573, 20.747], [1.472, 0.61, 19.007], [2.77, 2.348, 19.615], [10.493, 7.626, 22.956], [2.438, 5.858, 17.475], [7.957, 4.116, 23.138], [3.824, 5.858, 23.422], [7.627, 2.361, 24.95], [9.075, 5.864, 23.434], [1.236, 4.113, 24.528], [2.807, 5.806, 19.467], [5.24, 0.603, 22.944], [5.355, 6.722, 15.244], [5.189, 5.852, 24.9], [5.312, 7.548, 20.858], [6.563, 2.294, 21.129], [10.482, 7.66, 20.816], [0.963, 4.48, 16.958], [5.185, 2.359, 24.897], [1.375, 9.426, 21.103], [9.24, 7.772, 19.188], [1.242, 7.614, 24.538], [1.237, 0.613, 24.533], [4.064, 5.821, 21.289], [3.826, 9.36, 23.427], [7.632, 5.857, 24.959], [9.07, 2.365, 23.425], [3.966, 4.087, 19.366], [10.442, 9.372, 24.919], [3.821, 2.36, 23.421], [6.454, 9.145, 20.398], [9.301, 2.311, 21.307], [9.365, 9.386, 21.343], [7.987, 2.326, 19.605], [9.746, 9.568, 17.068], [6.482, 4.108, 24.527], [0.11, 0.578, 20.839], [9.079, 9.364, 23.439], [2.711, 7.612, 23.143], [5.494, 4.111, 20.731], [2.349, 2.628, 13.994], [9.374, 5.886, 21.287], [7.256, 7.746, 15.252], [1.183, 5.339, 15.175], [6.084, 4.635, 14.821], [6.673, 0.767, 19.097], [7.386, 7.546, 17.424], [5.723, 3.864, 12.643], [9.957, 5.62, 13.834], [0.348, 9.018, 14.559], [6.714, 3.843, 19.161], [2.166, 2.713, 16.683], [8.0, 5.653, 18.69], [7.392, 2.664, 15.035], [10.079, 5.781, 17.616], [3.944, 0.584, 19.349], [8.32, 10.288, 12.166], [9.685, 7.419, 15.401], [2.792, 5.626, 12.303], [8.063, 3.282, 11.35], [8.351, 2.013, 17.414], [4.415, 1.739, 15.41], [3.916, 4.32, 15.346], [6.19, 0.733, 14.84], [0.597, 0.595, 15.103], [6.488, 6.032, 20.412], [7.521, 4.588, 16.668], [9.374, 1.352, 12.522], [9.307, 3.9, 19.306], [3.907, 7.637, 19.366], [0.066, 1.07, 17.112], [7.77, 9.47, 18.549], [3.061, 6.532, 15.449], [1.011, 1.8, 12.659], [3.992, 4.23, 11.277]]}, "structure_after_r2SCAN": {"cell_angstrom": [10.5, 10.5, 30.0], "elements": "O Si O O O O O O Si Si O O O Si O O O Si O O Si O O O Si Si O Si Si Si Si O O O O O O Si Si O Si O Si O O O O O Si Si O O O Si O O O Si O O Si O Si O O Si Si O O O O O Hf O O O Hf O O O O O O O O O Hf O Hf O O O O O O O Hf O O O O O Hf O Hf O O O Hf O Hf Hf Hf O O O Hf O Hf Hf O O O Hf Hf O Hf O Hf O O Hf O O O Hf O Hf Hf Hf O Hf O O Ce O Gd O O O Gd Ce O O Gd O O O Ce O O O O O O Ce O O O O O O Ce Ce Gd Gd Gd", "tags": "110000110001111101010001101100011000100010010101110001001001010101101000212111222211222212122122111221111212222212121111211221222122111112122111111111111111111111111111111111111", "positions_angstrom": [[2.952, 2.146, 11.005], [6.539, 2.768, 11.726], [7.84, 9.416, 5.506], [8.157, 5.403, 7.296], [1.144, 0.239, 5.753], [3.814, 4.537, 5.494], [5.96, 9.196, 10.498], [6.912, 0.801, 9.4], [5.002, 1.686, 6.029], [2.759, 5.348, 6.456], [5.724, 2.92, 5.283], [5.585, 2.702, 10.308], [4.248, 0.256, 9.277], [3.205, 0.644, 10.492], [3.769, 10.232, 11.726], [9.888, 3.216, 15.806], [7.448, 3.324, 8.804], [3.241, 2.796, 15.265], [1.737, 1.59, 7.875], [4.266, 7.674, 11.79], [8.158, 5.497, 5.668], [0.932, 2.723, 5.555], [3.029, 6.828, 5.875], [9.378, 4.704, 9.748], [0.315, 8.328, 11.349], [9.995, 9.21, 8.559], [9.817, 8.619, 10.052], [9.563, 3.487, 10.877], [6.322, 9.556, 6.072], [4.019, 7.942, 6.49], [8.679, 4.283, 8.346], [5.034, 5.463, 9.859], [10.057, 7.348, 12.379], [1.177, 5.092, 6.355], [6.14, 9.698, 7.69], [0.122, 8.522, 5.51], [2.246, 7.924, 13.499], [4.744, 5.787, 8.352], [5.435, 4.437, 5.737], [9.903, 0.354, 8.608], [4.969, 9.109, 11.866], [5.652, 0.36, 5.412], [0.051, 3.935, 6.133], [5.921, 9.312, 13.142], [9.838, 3.474, 7.528], [6.611, 9.776, 16.089], [8.956, 8.503, 7.546], [1.657, 0.281, 10.037], [0.696, 1.244, 9.107], [6.3, 2.243, 8.908], [4.578, 7.365, 7.927], [5.369, 8.294, 5.659], [9.338, 4.465, 5.179], [8.261, 3.113, 15.997], [8.583, 6.984, 5.268], [2.973, 9.179, 6.4], [0.043, 2.412, 10.028], [1.333, 9.26, 6.357], [5.412, 1.902, 7.574], [10.441, 3.823, 12.18], [9.041, 8.372, 5.924], [6.569, 1.284, 12.36], [1.845, 1.586, 6.256], [0.374, 9.743, 12.166], [5.596, 4.886, 7.3], [2.734, 7.232, 12.117], [5.76, 10.142, 9.186], [3.397, 1.702, 5.846], [1.754, 7.75, 10.891], [3.217, 5.222, 8.039], [0.969, 8.95, 7.914], [6.674, 5.241, 5.039], [6.261, 7.471, 24.128], [1.125, 2.185, 20.557], [10.218, 5.733, 24.501], [1.103, 5.756, 20.505], [-0.038, 7.553, 17.176], [1.293, 3.908, 18.752], [2.159, 9.229, 24.548], [4.964, 9.22, 24.497], [2.478, 3.973, 22.724], [10.258, 3.984, 22.538], [3.843, 9.264, 20.917], [9.173, 0.572, 18.871], [2.16, 5.723, 24.542], [7.734, 0.474, 22.737], [6.26, 0.472, 24.124], [7.406, 9.225, 24.554], [-0.085, 3.992, 20.397], [10.265, 0.476, 22.541], [1.212, 7.69, 18.808], [10.21, 2.236, 24.492], [2.484, 0.474, 22.733], [8.431, 9.636, 13.896], [5.015, 7.466, 22.539], [7.736, 7.478, 22.743], [2.565, 9.256, 19.318], [7.641, 5.914, 13.89], [3.841, 2.196, 20.828], [5.007, 3.97, 22.531], [2.154, 2.228, 24.543], [1.515, 8.256, 16.054], [5.22, 0.472, 20.377], [1.27, 0.45, 18.608], [2.596, 2.247, 19.197], [10.266, 7.49, 22.548], [2.311, 5.783, 17.194], [7.73, 3.98, 22.731], [3.598, 5.723, 23.014], [7.401, 2.225, 24.543], [8.848, 5.728, 23.027], [1.01, 3.977, 24.121], [2.598, 5.719, 19.191], [5.013, 0.467, 22.536], [5.253, 6.71, 14.997], [4.963, 5.716, 24.493], [5.11, 7.428, 20.484], [6.347, 2.181, 20.768], [10.33, 7.516, 20.465], [0.907, 4.394, 16.7], [4.959, 2.224, 24.49], [1.173, 9.306, 20.705], [9.147, 7.678, 18.823], [1.016, 7.478, 24.131], [1.011, 0.477, 24.126], [3.847, 5.714, 20.906], [3.6, 9.224, 23.02], [7.406, 5.722, 24.552], [8.844, 2.229, 23.018], [3.777, 3.979, 19.005], [10.216, 9.236, 24.512], [3.594, 2.224, 23.013], [6.249, 9.025, 20.054], [9.086, 2.175, 20.926], [9.153, 9.26, 20.927], [7.766, 2.198, 19.262], [9.656, 9.467, 16.745], [6.256, 3.973, 24.119], [-0.083, 0.439, 20.476], [8.852, 9.229, 23.032], [2.485, 7.476, 22.736], [5.283, 3.99, 20.363], [2.482, 2.491, 13.883], [9.14, 5.729, 20.811], [7.15, 7.715, 15.002], [1.073, 5.292, 14.937], [5.987, 4.587, 14.687], [6.484, 0.647, 18.773], [7.209, 7.432, 17.18], [5.623, 3.79, 12.576], [9.818, 5.542, 13.648], [0.279, 8.956, 14.379], [6.543, 3.736, 18.825], [2.195, 2.612, 16.572], [7.905, 5.548, 18.492], [7.49, 2.696, 14.602], [10.005, 5.646, 17.349], [3.738, 0.458, 18.961], [8.224, 10.198, 11.931], [9.569, 7.333, 15.205], [2.74, 5.648, 12.319], [7.998, 3.326, 11.34], [8.116, 1.812, 16.962], [4.6, 1.854, 15.376], [3.809, 4.33, 15.227], [6.31, 0.748, 14.755], [0.479, 0.597, 14.77], [6.272, 5.895, 20.119], [7.528, 4.484, 16.406], [9.294, 1.294, 12.069], [9.172, 3.656, 18.875], [3.746, 7.526, 18.99], [-0.09, 0.957, 16.87], [7.623, 9.333, 18.301], [2.983, 6.513, 15.214], [0.958, 1.667, 12.68], [3.88, 4.186, 11.24]]}, "run_times": ["melt and quench of 2 cells with the learned potential PET-MAD, 64 runs (177 atoms): 2,506 to 5,642 s each on 4 vCPUs (AMD EPYC, Intel Xeon).", "r²SCAN relaxation in VASP, 128 runs (177 atoms): 2,319 to 20,330 s each on 16 vCPUs (AMD EPYC, Intel Xeon).", "HSE06 single point in VASP, 4 runs (177 atoms): 1,984 to 5,320 s each on 16 vCPUs (AMD EPYC)."]}